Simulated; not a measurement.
{"formula": "TaCo5Ga4", "space_group": "P4/mmm", "property": "plasma frequency and Fermi velocity", "method": {"name": "r²SCAN", "program": "The DFT code and BoltzTraP2 26.3.1", "known_error": "In our tests on 28 metals, its plasma frequencies missed the measured ones by 13% in the median and were mostly too high, most of all in the magnets Fe and FeSn, at 1.7 and 2.6 times the measured."}, "notes": ["BoltzTraP2 interpolated the bands from 2682 irreducible k-points. The sums over the Fermi surface are at 300 K, without spin–orbit coupling. The plasma frequency is Drude's, unscreened. All electrons are taken to have one mean free path λ, which isn't calculated. Correlations that make electrons heavier are left out.", "These are the figures of the magnetic order that is given, and can change much with that order.", "The remaining notes are on the crystal's structure and ground state.", "r²SCAN puts the magnetic metals Cr, Fe and Co too low in energy beside many of their compounds, so one that has been made can seem unstable, most of all where that element is among its competing phases.", "r²SCAN can give a metal moments that are too large, or that the real one lacks, and can choose the wrong order."], "caution": "The crystal's structure or ground state is in some doubt; see the notes after the results.", "structure": {"cell": {"a": 2.885, "c": 14.761}, "sites": [["Ta", "1a", 0, 0, 0], ["Co", "1d", 0.5, 0.5, 0.5], ["Co", "2h", 0.5, 0.5, 0.1139], ["Co", "2h", 0.5, 0.5, 0.3096], ["Ga", "2g", 0, 0, 0.211], ["Ga", "2g", 0, 0, 0.4039]], "relaxed_in": "r²SCAN", "starting_structure": "a guess, made by putting other elements into a known structure and scaling its cell"}, "values": {"plasma_frequency_eV": 3.06, "rms_fermi_velocity_1e5_m_per_s": 3.64, "resistivity_times_mean_free_path_1e-16_ohm_m2": 20.9, "lowest_plasma_frequency_eV": 2.34, "highest_plasma_frequency_eV": 3.36, "resistivity_times_mean_free_path_along_best_axis_1e-16_ohm_m2": 17.2, "resistivity_times_mean_free_path_along_worst_axis_1e-16_ohm_m2": 36.2}, "ground_state": {"method": "r²SCAN", "program": "dft", "energy_above_hull_meV_per_atom": 64, "magnetic_order": "antiferromagnetic"}, "notes_on_the_results": {"notes": ["The plasma frequency is 3.36 eV in the ab plane and 2.34 along c, with a root mean square of 3.06. On their own k-mesh, these sums have 0.33 states per eV and atom at the Fermi level.", "The resistivity times λ is 17.2 × 10⁻¹⁶ Ω m² in the ab plane and 36.2 along c, with a harmonic mean of 20.9.", "The remaining notes are on the crystal's structure and ground state.", "In its magnetic order, a distortion strains the crystal by up to 2.2%, which is averaged out in the structure that is given."]}, "run_times": {"this_property": ["r²SCAN single point with band energies, 19 runs (20 atoms, 392 k-points, spin-polarised): from 54 s (bands at 204 k-points) to 3.9 min (bands at 337 k-points) on 16 vCPUs, summing to 40 min.", "BoltzTraP2, band interpolation and Boltzmann transport, 5 runs (20 atoms, 18 bands): from 5 s (70 irreducible k-points) to 59 s (2,682 irreducible k-points) on 4 vCPUs (AMD EPYC), summing to 89 s.", "Together these used 11 vCPU-hours."]}}